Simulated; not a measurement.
{"formula": "Na5UTe5", "space_group": "C2/m", "property": "effective masses", "method": {"name": "r²SCAN+rVV10 without spin–orbit coupling or phonons, as the bare bands' conductivity masses, averaged over each edge's carriers at 300 K", "program": "The DFT code and BoltzTraP2 26.3.1"}, "notes": ["A carrier's mass is the harmonic mean over directions.", "The distance to the next band is the least at one k-point, among the states within 0.1 eV of the edge.", "The masses are averaged over magnetic domains.", "The moments are held in their order, which a real crystal may have lost at 300 K. Another order, even of nearly the same energy, can halve or double a heavy mass.", "In reality an actinide's 5f bands are much changed by spin–orbit coupling and by correlation, which are left out, so the figures for any edge that is made of them are only a rough guide.", "The remaining notes are on the crystal's structure and ground state.", "A partly filled 5f shell has several states in r²SCAN, and a calculation can end in one that is up to 0.1 eV per atom above the lowest, with another gap and another ranking of the magnetic orders.", "The ground state's moments on uranium are the spins alone, without the orbital moments that spin–orbit coupling brings. The real moments on uranium, and their order, may be quite different, or they may vanish.", "With moments on an open 5f shell, the gap in r²SCAN+rVV10 was typically one to two thirds of HSE06's in our tests, both without spin–orbit coupling, which may narrow them.", "With spin–orbit coupling a gap in r²SCAN+rVV10 is usually too narrow, so it needn't be nearer the real one than the gap without.", "r²SCAN+rVV10 can choose the wrong magnetic order, or give one to a crystal that really has none."], "caution": "Some of these results are doubtful; see the notes after them.", "values": {"electron_mass_mₑ": 3.5, "electron_masses_by_direction_mₑ": {"along b": 2.1, "at 20° from [101]": 3.5, "at 10° from [10−1]": 12}, "electron_density_of_states_mass_mₑ": 6.3, "effective_density_of_conduction_states_at_300_K_per_cm3": 3.9e+20, "distance_to_the_next_conduction_band_of_its_spin_eV": 0.01, "hole_mass_mₑ": 1.9, "hole_masses_by_direction_mₑ": {"at 13° from c": 1.0, "along b": 3.1, "at 13° from the normal to the bc plane": 3.3}, "hole_density_of_states_mass_mₑ": 5.3, "effective_density_of_valence_states_at_300_K_per_cm3": 3.1e+20, "distance_to_the_next_valence_band_of_its_spin_eV": 0.0}, "structure": {"cell": {"a": 14.683, "b": 6.114, "c": 8.807, "beta": 108.3}, "sites": [["Na", "2a", 0, 0, 0], ["Na", "4i", 0.3105, 0, 0.1759], ["Na", "4i", 0.3171, 0, 0.642], ["U", "2c", 0, 0, 0.5], ["Te", "2d", 0, 0.5, 0.5], ["Te", "4i", 0.1456, 0, 0.3293], ["Te", "4i", 0.1554, 0, 0.8176]], "relaxed_in": "r²SCAN+rVV10", "starting_structure": "a calculated one from the Alexandria database"}, "ground_state": {"method": "r²SCAN+rVV10", "program": "dft", "energy_above_hull_meV_per_atom": 63, "magnetic_order": "antiferromagnetic"}, "notes_on_the_results": {"notes": ["The magnetic cell is twice as large as the crystal's primitive cell. That folds the bands, so the next band can be the same one, brought from another wavevector.", "The remaining notes are on the crystal's structure and ground state.", "The ground state's band edges weren't searched for again with spin–orbit coupling, so its gap with that may be too wide."], "on_the_method": {"known_error": "We have no test on magnets or on bands as narrow as its electrons', whose masses depend strongly on the functional, and whose real carriers often hop as small polarons."}}, "run_times": {"this_property": ["r²SCAN+rVV10 single point with band energies, 7 runs (22 atoms, 60 k-points, spin-polarised): from 75 s (bands at 1 k-point) to 4.0 min (bands at 320 k-points) on 16 vCPUs (Intel Xeon), summing to 19 min.", "BoltzTraP2, band interpolation and Boltzmann transport (22 atoms, 16 bands, 618 irreducible k-points): 37 s on 4 vCPUs (AMD EPYC).", "Together these used 5.2 vCPU-hours."]}}